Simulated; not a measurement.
{"formula": "KI", "space_group": "Fm-3m", "property": "the elastic constants, and the bulk, shear and Young's moduli", "method": {"name": "small strains, starting from the crystal as relaxed in vdW-DF3-opt2", "program": "VASP 6.6.1", "run_in": "vdW-DF3-opt2", "as_run": ["VASP strained the relaxed crystal, in vdW-DF3-opt2."], "in_general": "The cell is strained slightly along each independent direction, its atoms are relaxed, and the elastic constants are read from the stresses, in the ground state's own method and magnetic order. The moduli are Hill's means for a dense polycrystal at 0 K. They say how a perfect crystal gives at first, and nothing of when it yields or breaks. Our DFT code, VASP or ABINIT gives the forces and stresses, and our own scripts fit the constants to them. Outside our DFT code they also relax the atoms, and they correct VASP's stress for its cutoff."}, "notes": ["VASP strained the relaxed crystal, in vdW-DF3-opt2."], "caution": "Some of these results are doubtful; see the notes after them.", "structure": {"cell": {"a": 6.985}, "sites": [["K", "4a", 0, 0, 0], ["I", "4b", 0.5, 0.5, 0.5]], "relaxed_in": "vdW-DF3-opt2", "starting_structure": "a measured one from the Crystallography Open Database"}, "values": {"bulk_modulus_in_GPa": 14, "shear_modulus_in_GPa": 7, "Young's_modulus_in_GPa": 18}, "notes_on_the_results": {"notes": ["Elastic constants in GPa (atoms relaxed under strains of about 1%): C₁₁ = 35.4, C₁₂ = 2.7, C₄₄ = 3.6.", "A polycrystal, by Hill's mean: bulk modulus 13.6 GPa, shear modulus 7.0 GPa, Young's modulus 17.9 GPa, Poisson's ratio 0.28. The crystal is so anisotropic that the mean is only a rough guide, since Reuss's and Voigt's bounds put the shear modulus between 5.3 and 8.7 GPa."]}, "run_times": {"this_calculation": ["The learned potential PET-OMat, finite-difference Hessian to precondition DFT's relaxation, 2 runs (2 atoms): 1 s each on 4 vCPUs (AMD EPYC).", "VASP, vdW-DF3-opt2 relaxation in a fixed cell for the elastic constants, 2 runs (2 atoms, 6×6×6 k-mesh, 1 step): 19 to 38 s each on 16 vCPUs.", "Together these used 15 vCPU-minutes."]}}